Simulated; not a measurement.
{"formula": "TmNiAl", "space_group": "P-62m", "property": "relaxed structure and formation energy", "method": {"name": "r²SCAN", "program": "our DFT code", "known_error": "On compounds of trivalent lanthanides with 4f in the core in our tests, it missed measured volumes by 1.5% and five formation enthalpies by 0.1 eV per atom on average. Its competing phases and elements may have used one too. Put on one zero, their energies agreed within 0.13 meV per atom in nine of ten, but about one magnetic run in fifty ended in another state."}, "notes": ["A learned potential took the relaxation's first steps, and DFT finished it. No distortion of lower symmetry was looked for, except any that an order of spins or orbitals brings, so the crystal may be unstable against one.", "The hull is built from a list of measured and predicted phases of these elements, in the same method. Most of those were relaxed by a learned potential and then loosely by DFT, which in a few left the potential's cell as it was.", "The states at the Fermi level are averaged over about 0.1 eV.", "A label such as Ni1 counts that element's sites, in the structure's order.", "The formation energy is relative to hcp Tm (taken without spin, though weak 5d moments would lower it by about 25 meV per atom), ferromagnetic fcc Ni and fcc Al.", "A real form can lie above another if it is made at high pressure or temperature. DFT can also misrank two forms, as r²SCAN puts rutile above anatase, and hcp Co above bcc.", "Tm is calculated as trivalent, with its 4f electrons held in the core, so their moment and levels are left out. Its PAW file is pslibrary's, regenerated with an added f projector that was set by agreement with VASP.", "Holding 4f in the core leaves false steps in formation energy from one lanthanide to the next. The energy above the hull mostly cancels these steps. A frozen 4f shell overstates the lanthanides' contraction. In our r²SCAN tests against measured cells, insulators' volumes were typically 2% too large with Pr or Nd and 1 to 2% too small with Dy to Tm, against 0.5% too large with Y, La or Lu."], "values": {"formation_energy_eV_per_atom": -0.649, "energy_above_hull_meV_per_atom": 9, "band_gap_eV": 0.0, "states_at_fermi_level_per_eV_per_atom": 0.7, "unenhanced_sommerfeld_coefficient_mJ_per_K2_per_mol_of_atoms": 1.66, "density_g_per_cm3": 8.16, "volume_Å3_per_atom": 17.27, "magnetic_order_without_4f_moments": "none", "dimensions_of_bonding": 3, "is_polar": false, "nearest_neighbours_Å": {"Ni–Al": 2.49, "Tm–Ni": 2.8}, "neighbours": {"Tm": "5 Ni (4 at 2.80 and 1 at 2.88 Å), 6 Al (2 at 3.04 and 4 at 3.13 Å) and 4 Tm at 3.59 Å", "Ni1": "6 Al at 2.49 Å and 3 Tm at 2.88 Å", "Ni2": "3 Al at 2.70 Å and 6 Tm at 2.80 Å", "Al": "4 Ni (2 at 2.49 and 2 at 2.70 Å), 2 Al at 2.84 Å and 6 Tm (2 at 3.04 and 4 at 3.13 Å)"}, "shortest_distances_of_other_pairs_Å": {"Ni–Ni": 3.76}, "lowest_mixture_of_other_formulas": [{"formula": "Tm2Ni2Al", "space_group": "Immm", "share_of_atoms": 0.556, "formation_energy_eV_per_atom": -0.598, "structure_is_from": "the Materials Project"}, {"formula": "TmNiAl2", "space_group": "Cmcm", "share_of_atoms": 0.444, "formation_energy_eV_per_atom": -0.698, "structure_is_from": "the Materials Project"}], "energy_above_that_mixture_meV_per_atom": -6}, "structure": {"cell": {"a": 6.908, "c": 3.761}, "sites": [["Tm", "3f", 0.4171, 0, 0], ["Ni", "1a", 0, 0, 0], ["Ni", "2d", "1/3", "2/3", 0.5], ["Al", "3g", 0.7627, 0, 0.5]], "relaxed_in": "r²SCAN", "before_relaxation": {"source": "a calculated one from the Materials Project", "space_group": "P-62m", "cell": {"a": 6.828, "c": 3.85}, "sites": [["Tm", "3f", 0.4163, 0, 0], ["Ni", "1a", 0, 0, 0], ["Ni", "2d", "1/3", "2/3", 0.5], ["Al", "3g", 0.7644, 0, 0.5]]}}, "notes_on_the_results": {"notes": ["The crystal lies 9 meV per atom above another structure of this formula, one built by analogy with a form of TmNiGa, in space group Pnma. That structure has a formation energy of −0.658 eV per atom and 17.2 Å³ per atom, and is listed with 12 atoms in its primitive cell. On its own mesh of k-points, that structure's gap is zero in r²SCAN.", "The relaxed crystal is itself among the listed phases, one from the Materials Project, and the Materials Project or the COD lists a sample in its space group.", "No lower state came from starting with parallel or opposed spins."]}, "run_times": {"relaxation_and_ground_state": ["The learned potential PET-OMat, first guess at the structure, which DFT may not use (9 atoms): 9 s on 4 vCPUs (AMD EPYC).", "Our DFT code, r²SCAN single point, 9 runs (9 atoms): from 8 s (250 k-points, light settings) to 27 s (637 k-points) on 4 vCPUs (AMD EPYC), summing to 2.7 min.", "Our DFT code, r²SCAN single point, 3 runs (18 atoms, spin-polarised, light settings): from 13 s (5×5×5 k-mesh) to 31 s (180 k-points) on 16 vCPUs (AMD EPYC), summing to 59 s.", "Our DFT code, r²SCAN relaxation (9 atoms, 270 k-points, 6 steps): 29 s on 4 vCPUs (AMD EPYC).", "Our DFT code, r²SCAN relaxation (9 atoms, 637 k-points, 6 steps): 12 s on 16 vCPUs (AMD EPYC).", "Our DFT code, r²SCAN single point with band energies (9 atoms, 396 k-points, bands at 148 k-points): 11 s on 16 vCPUs (AMD EPYC).", "Together these used 35 vCPU-minutes."]}}